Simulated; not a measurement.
{"formula": "Rb3CuO2", "space_group": "P2_1/c", "property": "relaxed structure and formation energy", "method": {"name": "r²SCAN", "program": "dft", "known_error": "On oxides and halides in our tests, it missed measured formation enthalpies by 0.07 eV per atom and volumes by 1% on average. Its competing phases and elements may have used one too. Put on one zero, their energies agreed within 0.13 meV per atom in nine of ten, but about one magnetic run in fifty ended in another state."}, "notes": ["A learned potential took the relaxation's first steps, and DFT finished it. No distortion of lower symmetry was looked for, except any that an order of spins or orbitals brings, so the crystal may be unstable against one.", "The hull is built from a list of measured and predicted phases of these elements, in the same method. Most of those were relaxed by a learned potential and then loosely by DFT, which in a few left the potential's cell as it was.", "In our tests the cohesive energies of 22 transition metals missed by 0.4 eV per atom on average, and a compound carries its elements' errors in proportion.", "A label such as Rb1 counts that element's sites, in the structure's order.", "The formation energy is relative to bcc Rb, fcc Cu and O₂ molecules.", "Our list of phases has no other structure of this formula, so none was compared.", "r²SCAN binds monovalent Cu in oxides too weakly against divalent Cu and the metal, by about 0.1 eV for each Cu atom in our test against measurement. So it makes Cu₂O unstable against CuO and Cu, though the real one is stable.", "r²SCAN puts Cu's and Ag's filled d levels too high, so such a compound's gap is typically 0.8 to 1.5 eV too narrow, and can close."], "values": {"formation_energy_eV_per_atom": -1.137, "energy_above_hull_meV_per_atom": 0, "cohesive_energy_eV_per_atom": 3.11, "band_gap_eV": 1.88, "gap_is_direct": true, "least_direct_gap_eV": 1.88, "density_g_per_cm3": 4.12, "volume_Å3_per_atom": 23.62, "magnetic_order": "none", "dimensions_of_bonding": 3, "is_polar": false, "nearest_neighbours_Å": {"Cu–O": 1.79, "Rb–O": 2.77}, "neighbours": {"Rb1": "4 O (3 at 2.83 to 3.06 and 1 at 3.49 Å), 3 Cu (1 at 3.25, 1 at 3.41 and 1 at 3.47 Å) and 5 Rb at 3.47 to 3.65 Å", "Rb2": "4 O at 2.77 to 3.22 Å [RbO₄, with angles of 96 to 137°]", "Rb3": "4 O at 2.83 to 2.95 Å [RbO₄ tetrahedron, angles 98 to 117°]", "Cu": "2 O at 1.79 Å (178° apart)", "O1": "1 Cu at 1.79 Å and 6 Rb (5 at 2.77 to 2.94 and 1 at 3.49 Å)", "O2": "1 Cu at 1.79 Å and 6 Rb at 2.83 to 3.22 Å"}, "shortest_distances_of_other_pairs_Å": {"Rb–Rb": 3.34}, "lowest_mixture_of_other_formulas": [{"formula": "Rb2O", "space_group": "Fm-3m", "share_of_atoms": 0.5, "formation_energy_eV_per_atom": -1.059, "structure_is_from": "the Materials Project"}, {"formula": "RbCuO", "space_group": "I4/mmm", "share_of_atoms": 0.5, "formation_energy_eV_per_atom": -1.06, "structure_is_from": "the Materials Project"}], "energy_above_that_mixture_meV_per_atom": -77}, "measured": ["Measured at an unlisted temperature: a = 6.759 Å, b = 9.658 Å, c = 9.436 Å and β = 112.04° (Carl and Hoppe, Zeitschrift für anorganische und allgemeine Chemie 574, 79, 1989; COD 1539671). The relaxed volume is 0.7% smaller. In the measured cell, the relaxed fractional coordinates put every atom within 0.04 Å of its measured place.", "Measured: volume 23.79 Å³/atom (diffraction)."], "structure": {"cell": {"a": 6.723, "b": 9.668, "c": 9.404, "beta": 111.98}, "sites": [["Rb", "4e", 0.2368, 0.0228, 0.3749], ["Rb", "4e", 0.2542, 0.0338, 0.9954], ["Rb", "4e", 0.2579, 0.7084, 0.1872], ["Cu", "4e", 0.2093, 0.1796, 0.673], ["O", "4e", 0.0079, 0.699, 0.3786], ["O", "4e", 0.4311, 0.0619, 0.7224]], "relaxed_in": "r²SCAN", "before_relaxation": {"source": "a measured one from the Crystallography Open Database", "space_group": "P2_1/c", "cell": {"a": 6.759, "b": 9.658, "c": 9.436, "beta": 112.04}, "sites": [["Rb", "4e", 0.2361, 0.0221, 0.3748], ["Rb", "4e", 0.2539, 0.0336, 0.9953], ["Rb", "4e", 0.2601, 0.7079, 0.1875], ["Cu", "4e", 0.209, 0.1791, 0.673], ["O", "4e", 0.0048, 0.7, 0.3765], ["O", "4e", 0.4262, 0.0618, 0.722]]}}, "notes_on_the_results": {"notes": ["The relaxed crystal is itself among the listed phases, one from the Materials Project, and the Materials Project or the COD lists a sample in its space group.", "No moments survive from a start with parallel spins.", "The band gap is direct, at Γ. The valence bands are as high at a point near k = (0.06, 0, 0.28), to within 0.01 eV. Here k is in the reciprocal axes of the conventional cell."]}, "run_times": {"relaxation_and_ground_state": ["The learned potential PET-MAD, first guess at the structure, which DFT may not use (24 atoms): 8 s on 4 vCPUs (AMD EPYC).", "r²SCAN single point, 2 runs (24 atoms): 20 s (20 k-points, spin-polarised) and 26 s (72 k-points) on 4 vCPUs (AMD EPYC 9R45).", "r²SCAN relaxation (24 atoms, 20 k-points, 4 steps): 6 s on 16 vCPUs (AMD EPYC).", "r²SCAN single point with band energies, 2 runs (24 atoms, 20 k-points): 11 s (bands at 15 k-points) and 18 s (bands at 75 k-points) on 16 vCPUs (AMD EPYC).", "Together these used 13 vCPU-minutes."]}}